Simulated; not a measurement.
{"material": "amorphous Sc₀.₇Tm₀.₃O₀.₉₁N₀.₃₉ on GaN", "family": "amorphous insulators on GaN and silicon carbide", "design": {"channel": "GaN", "host": "Sc", "guest": "Tm", "share": 0.3, "nitrogen": 0.3}, "what": "one periodic stack of partly crystallised Sc₀.₇Tm₀.₃O₀.₉₁N₀.₃₉ and GaN(0001), with two interfaces", "formula": "Ga120Sc35Tm15H18N142O51", "method": "Quenched from the melt with the learned potential PET-MAD, and partly relaxed in r²SCAN (our DFT code) with the channel's inner planes held. The barriers use this stack's line-up, HSE06 edges for the channel, and dielectric-dependent PBE0 edges for the vibrating glass. The channel is two mirrored halves, whose backs are capped with hydrogen and face each other across a gap.", "check_against_measurements": {"summary": "Barriers for holes were compared with 18 photoemission values from three groups, mostly of simple oxides on GaN. A change of insulator within one group's values was 0.63 eV off, against 1.03 eV for predicting no change, but among the metal oxides alone it was hardly better than predicting no change. Barriers for electrons failed the same check (1.6 eV off, no better than no change), and oxynitrides, the interface's own dipole and the other properties are unchecked.", "properties": {"barrier for holes": {"bar": "missed, with an error in a change of 0.63 eV, where 0.5 was allowed and predicting no change gives 1.03", "least_change_taken_as_resolved": "0.65 eV"}}, "failed": {"barrier for electrons": "an error in a change of 1.63 eV, against a bar of 0.50 and 1.60 for predicting no change"}}, "known_limit": "Against 12 measured cases on GaN and SiC, ten of this method's conduction edges were within about 0.8 eV, as often high as low. MgO's was about 3 eV too low, and that of an oxide of Al and Ti 1.5 eV too high. So a change in the barrier for electrons between insulators was no better than predicting none. Where our DFT code holds a lanthanide's 4f shell in the core, it uses pslibrary's PAW files with an added f projector. That projector was set by agreement with VASP, so a repeat in VASP isn't wholly independent.", "caveats": ["The learned potential treated Tm as Lu. DFT has Tm with its 4f shell in the core, so the edges leave out any 4f levels.", "By our own rule, a cell is partly crystallised if its cations' strongest Bragg peak is over half a perfect crystal's. Glassy ones have 0.15 to 0.4 of it, and some lie between.", "The hybrid's gaps of these glasses can miss those of real films by about 2 eV either way. Silica's is 9.9 eV against a measured 8.9 (Afanas'ev and Stesmans, 2000), and MgO's barriers on GaN are 2.3 eV for holes and 0.1 for electrons, against a measured 1.2 and 2.8 (Supardan and colleagues, 2019)."], "quench_ps": 13.8, "partly_crystallised": true, "strongest_bragg_peak_of_the_cations": 0.543, "barriers_ev": {"electrons": 2.348, "holes": -1.667}, "r2scan_gap_at_one_k_point_ev": 0.166, "largest_force_left_ev_angstrom": 0.081, "structure_from_learned_potential": {"lattice_angstrom": [[9.567, 5.524, 0.0], [-9.567, 5.524, 0.0], [0.0, 0.0, 46.61]], "sites_fractional": [["Ga", 0.9994, 0.5027, 0.6006], ["Ga", 0.1668, 0.8331, 0.6022], ["Ga", 0.9957, 0.9973, 0.6037], ["Ga", 0.1656, 0.3306, 0.5998], ["Ga", 0.3329, 0.6666, 0.6009], ["Ga", 0.3317, 0.1644, 0.6014], ["Ga", 0.5005, 0.4966, 0.6032], ["Ga", 0.6648, 0.8336, 0.6022], ["Ga", 0.4985, 0.9994, 0.6016], ["Ga", 0.6629, 0.3306, 0.604], ["Ga", 0.8325, 0.6675, 0.5943], ["Ga", 0.8287, 0.164, 0.6], ["N", 0.1662, 0.666, 0.5876], ["N", 0.3326, 0.999, 0.5879], ["N", 0.1633, 0.1622, 0.5883], ["N", 0.3347, 0.4993, 0.5886], ["N", 0.4989, 0.8329, 0.5881], ["N", 0.4987, 0.332, 0.5883], ["N", 0.6637, 0.6658, 0.5888], ["N", 0.8311, 0.9982, 0.5879], ["N", 0.6639, 0.1666, 0.5879], ["N", 0.8303, 0.4982, 0.5881], ["N", 0.9998, 0.834, 0.5876], ["N", 0.9978, 0.3334, 0.5884], ["Ga", 0.1671, 0.667, 0.5459], ["Ga", 0.3337, 0.0002, 0.5461], ["Ga", 0.1664, 0.1656, 0.5462], ["Ga", 0.3339, 0.5001, 0.5462], ["Ga", 0.4999, 0.8338, 0.546], ["Ga", 0.4999, 0.333, 0.5465], ["Ga", 0.6642, 0.6665, 0.5455], ["Ga", 0.8335, 0.9996, 0.5461], ["Ga", 0.6659, 0.1666, 0.5461], ["Ga", 0.8324, 0.4977, 0.5453], ["Ga", 0.0021, 0.8356, 0.5453], ["Ga", 0.9997, 0.3331, 0.5459], ["N", 0.0, 0.5, 0.5325], ["N", 0.1667, 0.8333, 0.5325], ["N", 0.0, 0.0, 0.5325], ["N", 0.1667, 0.3333, 0.5325], ["N", 0.3333, 0.6667, 0.5325], ["N", 0.3333, 0.1667, 0.5325], ["N", 0.5, 0.5, 0.5325], ["N", 0.6667, 0.8333, 0.5325], ["N", 0.5, 0.0, 0.5325], ["N", 0.6667, 0.3333, 0.5325], ["N", 0.8333, 0.6667, 0.5325], ["N", 0.8333, 0.1667, 0.5325], ["Ga", 0.0, 0.5, 0.4905], ["Ga", 0.1667, 0.8333, 0.4905], ["Ga", 0.0, 0.0, 0.4905], ["Ga", 0.1667, 0.3333, 0.4905], ["Ga", 0.3333, 0.6667, 0.4905], ["Ga", 0.3333, 0.1667, 0.4905], ["Ga", 0.5, 0.5, 0.4905], ["Ga", 0.6667, 0.8333, 0.4905], ["Ga", 0.5, 0.0, 0.4905], ["Ga", 0.6667, 0.3333, 0.4905], ["Ga", 0.8333, 0.6667, 0.4905], ["Ga", 0.8333, 0.1667, 0.4905], ["N", 0.1667, 0.6667, 0.4768], ["N", 0.3333, 1.0, 0.4768], ["N", 0.1667, 0.1667, 0.4768], ["N", 0.3333, 0.5, 0.4768], ["N", 0.5, 0.8333, 0.4768], ["N", 0.5, 0.3333, 0.4768], ["N", 0.6667, 0.6667, 0.4768], ["N", 0.8333, 1.0, 0.4768], ["N", 0.6667, 0.1667, 0.4768], ["N", 0.8333, 0.5, 0.4768], ["N", 0.0, 0.8333, 0.4768], ["N", 1.0, 0.3333, 0.4768], ["Ga", 0.1667, 0.6667, 0.4348], ["Ga", 0.3333, 1.0, 0.4348], ["Ga", 0.1667, 0.1667, 0.4348], ["Ga", 0.3333, 0.5, 0.4348], ["Ga", 0.5, 0.8333, 0.4348], ["Ga", 0.5, 0.3333, 0.4348], ["Ga", 0.6667, 0.6667, 0.4348], ["Ga", 0.8333, 1.0, 0.4348], ["Ga", 0.6667, 0.1667, 0.4348], ["Ga", 0.8333, 0.5, 0.4348], ["Ga", 0.0, 0.8333, 0.4348], ["Ga", 1.0, 0.3333, 0.4348], ["N", 0.0, 0.5, 0.4211], ["N", 0.1667, 0.8333, 0.4211], ["N", 0.0, 0.0, 0.4211], ["N", 0.1667, 0.3333, 0.4211], ["N", 0.3333, 0.6667, 0.4211], ["N", 0.3333, 0.1667, 0.4211], ["N", 0.5, 0.5, 0.4211], ["N", 0.6667, 0.8333, 0.4211], ["N", 0.5, 0.0, 0.4211], ["N", 0.6667, 0.3333, 0.4211], ["N", 0.8333, 0.6667, 0.4211], ["N", 0.8333, 0.1667, 0.4211], ["Ga", 0.0, 0.5, 0.3791], ["Ga", 0.1667, 0.8333, 0.3791], ["Ga", 0.0, 0.0, 0.3791], ["Ga", 0.1667, 0.3333, 0.3791], ["Ga", 0.3333, 0.6667, 0.3791], ["Ga", 0.3333, 0.1667, 0.3791], ["Ga", 0.5, 0.5, 0.3791], ["Ga", 0.6667, 0.8333, 0.3791], ["Ga", 0.5, 0.0, 0.3791], ["Ga", 0.6667, 0.3333, 0.3791], ["Ga", 0.8333, 0.6667, 0.3791], ["Ga", 0.8333, 0.1667, 0.3791], ["N", 0.1667, 0.6667, 0.3653], ["N", 0.3333, 1.0, 0.3653], ["N", 0.1667, 0.1667, 0.3653], ["N", 0.3333, 0.5, 0.3653], ["N", 0.5, 0.8333, 0.3653], ["N", 0.5, 0.3333, 0.3653], ["N", 0.6667, 0.6667, 0.3653], ["N", 0.8333, 1.0, 0.3653], ["N", 0.6667, 0.1667, 0.3653], ["N", 0.8333, 0.5, 0.3653], ["N", 0.0, 0.8333, 0.3653], ["N", 1.0, 0.3333, 0.3653], ["H", 0.3333, 1.0, 0.3435], ["H", 0.1667, 0.1667, 0.3435], ["H", 0.3333, 0.5, 0.3435], ["H", 0.5, 0.8333, 0.3435], ["H", 0.6667, 0.6667, 0.3435], ["H", 0.6667, 0.1667, 0.3435], ["H", 0.8333, 0.5, 0.3435], ["H", 0.0, 0.8333, 0.3435], ["H", 1.0, 0.3333, 0.3435], ["Ga", 0.9969, 0.495, 0.0072], ["Ga", 0.1644, 0.8385, 0.0062], ["Ga", 0.01, 0.0271, 0.9974], ["Ga", 0.1557, 0.3099, 0.9959], ["Ga", 0.3331, 0.6629, 0.0072], ["Ga", 0.3393, 0.1679, 0.0018], ["Ga", 0.4982, 0.5061, 0.9996], ["Ga", 0.6716, 0.8332, 0.0015], ["Ga", 0.4949, 0.9884, 0.9944], ["Ga", 0.666, 0.335, 0.0022], ["Ga", 0.8322, 0.6713, 0.9998], ["Ga", 0.8244, 0.1622, 0.9965], ["N", 0.1647, 0.6675, 0.0123], ["N", 0.3371, 0.9966, 0.0134], ["N", 0.177, 0.168, 0.0166], ["N", 0.3197, 0.4888, 0.0124], ["N", 0.4997, 0.8299, 0.0139], ["N", 0.5014, 0.3398, 0.0144], ["N", 0.6661, 0.6652, 0.0149], ["N", 0.8351, 0.0048, 0.0132], ["N", 0.6587, 0.1606, 0.0125], ["N", 0.8363, 0.5053, 0.0145], ["N", 0.0001, 0.8445, 0.012], ["N", 0.997, 0.328, 0.0119], ["Ga", 0.1666, 0.6671, 0.0582], ["Ga", 0.3368, 0.0021, 0.0561], ["Ga", 0.1676, 0.1664, 0.0568], ["Ga", 0.3315, 0.4951, 0.0558], ["Ga", 0.5025, 0.8361, 0.0564], ["Ga", 0.4998, 0.3343, 0.056], ["Ga", 0.666, 0.666, 0.0563], ["Ga", 0.8345, 0.0014, 0.0553], ["Ga", 0.6658, 0.1649, 0.0546], ["Ga", 0.8315, 0.5005, 0.0569], ["Ga", 0.9981, 0.8359, 0.0557], ["Ga", 0.9996, 0.3292, 0.0556], ["N", 0.0, 0.5, 0.0695], ["N", 0.1667, 0.8333, 0.0695], ["N", 0.0, 0.0, 0.0695], ["N", 0.1667, 0.3333, 0.0695], ["N", 0.3333, 0.6667, 0.0695], ["N", 0.3333, 0.1667, 0.0695], ["N", 0.5, 0.5, 0.0695], ["N", 0.6667, 0.8333, 0.0695], ["N", 0.5, 0.0, 0.0695], ["N", 0.6667, 0.3333, 0.0695], ["N", 0.8333, 0.6667, 0.0695], ["N", 0.8333, 0.1667, 0.0695], ["Ga", 0.0, 0.5, 0.1114], ["Ga", 0.1667, 0.8333, 0.1114], ["Ga", 0.0, 0.0, 0.1114], ["Ga", 0.1667, 0.3333, 0.1114], ["Ga", 0.3333, 0.6667, 0.1114], ["Ga", 0.3333, 0.1667, 0.1114], ["Ga", 0.5, 0.5, 0.1114], ["Ga", 0.6667, 0.8333, 0.1114], ["Ga", 0.5, 0.0, 0.1114], ["Ga", 0.6667, 0.3333, 0.1114], ["Ga", 0.8333, 0.6667, 0.1114], ["Ga", 0.8333, 0.1667, 0.1114], ["N", 0.1667, 0.6667, 0.1252], ["N", 0.3333, 1.0, 0.1252], ["N", 0.1667, 0.1667, 0.1252], ["N", 0.3333, 0.5, 0.1252], ["N", 0.5, 0.8333, 0.1252], ["N", 0.5, 0.3333, 0.1252], ["N", 0.6667, 0.6667, 0.1252], ["N", 0.8333, 1.0, 0.1252], ["N", 0.6667, 0.1667, 0.1252], ["N", 0.8333, 0.5, 0.1252], ["N", 0.0, 0.8333, 0.1252], ["N", 1.0, 0.3333, 0.1252], ["Ga", 0.1667, 0.6667, 0.1672], ["Ga", 0.3333, 1.0, 0.1672], ["Ga", 0.1667, 0.1667, 0.1672], ["Ga", 0.3333, 0.5, 0.1672], ["Ga", 0.5, 0.8333, 0.1672], ["Ga", 0.5, 0.3333, 0.1672], ["Ga", 0.6667, 0.6667, 0.1672], ["Ga", 0.8333, 1.0, 0.1672], ["Ga", 0.6667, 0.1667, 0.1672], ["Ga", 0.8333, 0.5, 0.1672], ["Ga", 0.0, 0.8333, 0.1672], ["Ga", 1.0, 0.3333, 0.1672], ["N", 0.0, 0.5, 0.1809], ["N", 0.1667, 0.8333, 0.1809], ["N", 0.0, 0.0, 0.1809], ["N", 0.1667, 0.3333, 0.1809], ["N", 0.3333, 0.6667, 0.1809], ["N", 0.3333, 0.1667, 0.1809], ["N", 0.5, 0.5, 0.1809], ["N", 0.6667, 0.8333, 0.1809], ["N", 0.5, 0.0, 0.1809], ["N", 0.6667, 0.3333, 0.1809], ["N", 0.8333, 0.6667, 0.1809], ["N", 0.8333, 0.1667, 0.1809], ["Ga", 0.0, 0.5, 0.2229], ["Ga", 0.1667, 0.8333, 0.2229], ["Ga", 0.0, 0.0, 0.2229], ["Ga", 0.1667, 0.3333, 0.2229], ["Ga", 0.3333, 0.6667, 0.2229], ["Ga", 0.3333, 0.1667, 0.2229], ["Ga", 0.5, 0.5, 0.2229], ["Ga", 0.6667, 0.8333, 0.2229], ["Ga", 0.5, 0.0, 0.2229], ["Ga", 0.6667, 0.3333, 0.2229], ["Ga", 0.8333, 0.6667, 0.2229], ["Ga", 0.8333, 0.1667, 0.2229], ["N", 0.1667, 0.6667, 0.2366], ["N", 0.3333, 1.0, 0.2366], ["N", 0.1667, 0.1667, 0.2366], ["N", 0.3333, 0.5, 0.2366], ["N", 0.5, 0.8333, 0.2366], ["N", 0.5, 0.3333, 0.2366], ["N", 0.6667, 0.6667, 0.2366], ["N", 0.8333, 1.0, 0.2366], ["N", 0.6667, 0.1667, 0.2366], ["N", 0.8333, 0.5, 0.2366], ["N", 0.0, 0.8333, 0.2366], ["N", 1.0, 0.3333, 0.2366], ["H", 0.3333, 1.0, 0.2585], ["H", 0.1667, 0.1667, 0.2585], ["H", 0.3333, 0.5, 0.2585], ["H", 0.5, 0.8333, 0.2585], ["H", 0.6667, 0.6667, 0.2585], ["H", 0.6667, 0.1667, 0.2585], ["H", 0.8333, 0.5, 0.2585], ["H", 0.0, 0.8333, 0.2585], ["H", 1.0, 0.3333, 0.2585], ["N", 0.0029, 0.3298, 0.7478], ["Tm", 0.0094, 0.3075, 0.8416], ["Sc", 0.4843, 0.3119, 0.8805], ["Sc", 0.3246, 0.3674, 0.8335], ["O", 0.0329, 0.6695, 0.9177], ["O", 0.653, 0.7704, 0.7915], ["O", 0.1416, 0.4156, 0.9232], ["O", 0.3289, 0.9841, 0.807], ["Tm", 0.8212, 0.5087, 0.6688], ["Sc", 0.04, 0.8225, 0.8913], ["O", 0.5007, 0.4899, 0.6431], ["O", 0.1642, 0.1784, 0.7471], ["O", 0.0129, 0.9576, 0.9194], ["O", 0.3091, 0.9698, 0.7455], ["Tm", 0.1569, 0.1529, 0.6671], ["Sc", 0.5189, 0.8005, 0.9374], ["N", 0.3364, 0.2891, 0.9127], ["O", 0.4907, 0.5061, 0.8104], ["Tm", 0.02, 0.1275, 0.7822], ["O", 0.1603, 0.4926, 0.6918], ["Sc", 0.4733, 0.079, 0.834], ["N", 0.9315, 0.7582, 0.8529], ["Sc", 0.7132, 0.9662, 0.8683], ["O", 0.0081, 0.9579, 0.8059], ["O", 0.6737, 0.8752, 0.9083], ["O", 0.8224, 0.161, 0.6408], ["Tm", 0.9943, 0.3351, 0.6623], ["O", 0.9895, 0.1747, 0.691], ["O", 0.8802, 0.3844, 0.9197], ["O", 0.9968, 0.5096, 0.6411], ["O", 0.4923, 0.5038, 0.8743], ["O", 0.9939, 0.4787, 0.8648], ["O", 0.1531, 0.6574, 0.7469], ["Sc", 0.4913, 0.3211, 0.6673], ["O", 0.5605, 0.1256, 0.8924], ["Tm", 0.3243, 0.1627, 0.7279], ["O", 0.162, 0.3288, 0.6402], ["Sc", 0.1693, 0.8277, 0.7186], ["Sc", 0.1736, 0.6749, 0.6632], ["O", 0.4743, 0.6665, 0.6916], ["Sc", 0.3198, 0.4608, 0.8997], ["O", 0.4995, 0.9988, 0.6423], ["Sc", 0.8406, 0.158, 0.7229], ["O", 0.6569, 0.8419, 0.6419], ["Tm", 0.2938, 0.8119, 0.7826], ["O", 0.3574, 0.1685, 0.9624], ["Sc", 0.3419, 0.6721, 0.7243], ["N", 0.0912, 0.7276, 0.8061], ["Sc", 0.802, 0.2444, 0.7852], ["N", 0.3295, 0.8263, 0.6936], ["N", 0.4708, 0.823, 0.7508], ["O", 0.7984, 0.1656, 0.9575], ["Sc", 0.9331, 0.585, 0.8374], ["O", 0.6844, 0.1776, 0.7454], ["O", 0.8387, 0.3339, 0.6922], ["Sc", 0.4905, 0.363, 0.9439], ["Sc", 0.8293, 0.7901, 0.8155], ["Sc", 0.0114, 0.8385, 0.6653], ["N", 0.496, 0.1613, 0.6946], ["Sc", 0.7072, 0.6267, 0.8695], ["O", 0.3308, 0.161, 0.6419], ["Sc", 0.8139, 0.8257, 0.9334], ["O", 0.8407, 0.029, 0.7518], ["O", 0.6548, 0.6782, 0.735], ["N", 0.8641, 0.1721, 0.8782], ["O", 0.6406, 0.2153, 0.81], ["N", 0.0704, 0.1679, 0.9649], ["Sc", 0.1026, 0.5505, 0.9029], ["Sc", 0.1921, 0.1253, 0.9357], ["Sc", 0.1674, 0.3278, 0.724], ["N", 0.7192, 0.4526, 0.8551], ["O", 0.023, 0.6625, 0.6918], ["Sc", 0.1406, 0.9035, 0.8285], ["O", 0.6416, 0.4596, 0.6956], ["Tm", 0.9521, 0.2277, 0.9242], ["O", 0.8069, 0.6964, 0.6677], ["O", 0.3095, 0.4983, 0.7485], ["N", 0.8392, 0.4959, 0.7426], ["Sc", 0.8192, 0.9994, 0.6626], ["O", 0.6687, 0.3568, 0.9634], ["N", 0.4183, 0.243, 0.8399], ["O", 0.3351, 0.6688, 0.6413], ["O", 0.6966, 0.7879, 0.8476], ["O", 0.4805, 0.5201, 0.9606], ["N", 0.9806, 0.9851, 0.6437], ["Tm", 0.3355, 0.492, 0.665], ["Tm", 0.6244, 0.1693, 0.9381], ["Sc", 0.6554, 0.167, 0.6668], ["N", 0.5199, 0.9085, 0.8482], ["Sc", 0.6453, 0.6397, 0.6939], ["O", 0.8426, 0.6827, 0.9612], ["Sc", 0.5117, 0.7382, 0.8234], ["O", 0.7929, 0.5954, 0.8013], ["N", 0.2306, 0.9131, 0.8709], ["Sc", 0.1615, 0.4714, 0.7831], ["Tm", 0.5046, 0.0018, 0.7251], ["O", 0.2081, 0.3951, 0.8646], ["N", 0.1651, 0.8304, 0.642], ["Tm", 0.6083, 0.3893, 0.815], ["O", 0.3246, 0.6501, 0.8029], ["Sc", 0.6579, 0.3433, 0.7296], ["Sc", 0.8256, 0.5371, 0.932], ["Tm", 0.5039, 0.5273, 0.765], ["Sc", 0.9931, 0.4864, 0.7232], ["N", 0.6703, 0.0011, 0.693], ["Sc", 0.6664, 0.849, 0.7531], ["N", 0.165, 0.9833, 0.6934], ["O", 0.8672, 0.1471, 0.8096], ["Tm", 0.7717, 0.3142, 0.8799], ["O", 0.6777, 0.8232, 0.9628], ["N", 0.6641, 0.3332, 0.6439], ["O", 0.9528, 0.4346, 0.8028], ["N", 0.487, 0.9537, 0.9544], ["N", 0.1593, 0.3205, 0.8066], ["O", 0.7924, 0.676, 0.9078], ["Sc", 0.5038, 0.8374, 0.6672], ["O", 0.503, 0.3391, 0.7542], ["Sc", 0.9463, 0.5945, 0.7779], ["Sc", 0.3309, 0.9955, 0.6661], ["Tm", 0.3974, 0.8935, 0.887], ["O", 0.3427, 0.6873, 0.9071], ["O", 0.6347, 0.3798, 0.9131], ["N", 0.3192, 0.3224, 0.6939]]}, "structure_after_r2scan": {"lattice_angstrom": [[9.567, 5.524, 0.0], [-9.567, 5.524, 0.0], [0.0, 0.0, 46.61]], "sites_fractional": [["Ga", 0.0018, 0.5039, 0.601], ["Ga", 0.1691, 0.8338, 0.6029], ["Ga", 0.9985, 0.9985, 0.6039], ["Ga", 0.1679, 0.3318, 0.6004], ["Ga", 0.3349, 0.668, 0.6013], ["Ga", 0.3344, 0.1657, 0.6021], ["Ga", 0.5024, 0.4969, 0.6032], ["Ga", 0.6667, 0.8352, 0.6021], ["Ga", 0.5006, 0.0005, 0.6022], ["Ga", 0.6646, 0.3313, 0.6044], ["Ga", 0.8342, 0.6691, 0.595], ["Ga", 0.8307, 0.165, 0.6004], ["N", 0.1684, 0.6669, 0.5875], ["N", 0.3348, 0.0004, 0.5881], ["N", 0.1665, 0.1643, 0.5882], ["N", 0.3366, 0.5006, 0.5885], ["N", 0.5005, 0.8343, 0.5879], ["N", 0.5004, 0.3325, 0.5881], ["N", 0.6654, 0.667, 0.5885], ["N", 0.8335, 0.9997, 0.5878], ["N", 0.6658, 0.167, 0.5879], ["N", 0.8328, 0.5001, 0.5881], ["N", 0.002, 0.8347, 0.5876], ["N", 0.9999, 0.3344, 0.5883], ["Ga", 0.1673, 0.6672, 0.5462], ["Ga", 0.334, 0.0004, 0.5466], ["Ga", 0.1668, 0.1659, 0.5466], ["Ga", 0.334, 0.5003, 0.5466], ["Ga", 0.5, 0.8341, 0.5464], ["Ga", 0.4999, 0.3329, 0.5468], ["Ga", 0.6645, 0.6666, 0.5459], ["Ga", 0.8338, 1.0, 0.5464], ["Ga", 0.6659, 0.1665, 0.5465], ["Ga", 0.8327, 0.498, 0.5458], ["Ga", 0.0023, 0.8356, 0.5458], ["Ga", 1.0, 0.3333, 0.5463], ["N", 0.0, 0.5, 0.5325], ["N", 0.1667, 0.8333, 0.5325], ["N", 0.0, 0.0, 0.5325], ["N", 0.1667, 0.3333, 0.5325], ["N", 0.3333, 0.6667, 0.5325], ["N", 0.3333, 0.1667, 0.5325], ["N", 0.5, 0.5, 0.5325], ["N", 0.6667, 0.8333, 0.5325], ["N", 0.5, 0.0, 0.5325], ["N", 0.6667, 0.3333, 0.5325], ["N", 0.8333, 0.6667, 0.5325], ["N", 0.8333, 0.1667, 0.5325], ["Ga", 0.0, 0.5, 0.4905], ["Ga", 0.1667, 0.8333, 0.4905], ["Ga", 0.0, 0.0, 0.4905], ["Ga", 0.1667, 0.3333, 0.4905], ["Ga", 0.3333, 0.6667, 0.4905], ["Ga", 0.3333, 0.1667, 0.4905], ["Ga", 0.5, 0.5, 0.4905], ["Ga", 0.6667, 0.8333, 0.4905], ["Ga", 0.5, 0.0, 0.4905], ["Ga", 0.6667, 0.3333, 0.4905], ["Ga", 0.8333, 0.6667, 0.4905], ["Ga", 0.8333, 0.1667, 0.4905], ["N", 0.1667, 0.6667, 0.4768], ["N", 0.3333, 1.0, 0.4768], ["N", 0.1667, 0.1667, 0.4768], ["N", 0.3333, 0.5, 0.4768], ["N", 0.5, 0.8333, 0.4768], ["N", 0.5, 0.3333, 0.4768], ["N", 0.6667, 0.6667, 0.4768], ["N", 0.8333, 1.0, 0.4768], ["N", 0.6667, 0.1667, 0.4768], ["N", 0.8333, 0.5, 0.4768], ["N", 0.0, 0.8333, 0.4768], ["N", 1.0, 0.3333, 0.4768], ["Ga", 0.1667, 0.6667, 0.4348], ["Ga", 0.3333, 1.0, 0.4348], ["Ga", 0.1667, 0.1667, 0.4348], ["Ga", 0.3333, 0.5, 0.4348], ["Ga", 0.5, 0.8333, 0.4348], ["Ga", 0.5, 0.3333, 0.4348], ["Ga", 0.6667, 0.6667, 0.4348], ["Ga", 0.8333, 1.0, 0.4348], ["Ga", 0.6667, 0.1667, 0.4348], ["Ga", 0.8333, 0.5, 0.4348], ["Ga", 0.0, 0.8333, 0.4348], ["Ga", 1.0, 0.3333, 0.4348], ["N", 0.0, 0.5, 0.4211], ["N", 0.1667, 0.8333, 0.4211], ["N", 0.0, 0.0, 0.4211], ["N", 0.1667, 0.3333, 0.4211], ["N", 0.3333, 0.6667, 0.4211], ["N", 0.3333, 0.1667, 0.4211], ["N", 0.5, 0.5, 0.4211], ["N", 0.6667, 0.8333, 0.4211], ["N", 0.5, 0.0, 0.4211], ["N", 0.6667, 0.3333, 0.4211], ["N", 0.8333, 0.6667, 0.4211], ["N", 0.8333, 0.1667, 0.4211], ["Ga", 0.0, 0.5, 0.3791], ["Ga", 0.1667, 0.8333, 0.3791], ["Ga", 0.0, 0.0, 0.3791], ["Ga", 0.1667, 0.3333, 0.3791], ["Ga", 0.3333, 0.6667, 0.3791], ["Ga", 0.3333, 0.1667, 0.3791], ["Ga", 0.5, 0.5, 0.3791], ["Ga", 0.6667, 0.8333, 0.3791], ["Ga", 0.5, 0.0, 0.3791], ["Ga", 0.6667, 0.3333, 0.3791], ["Ga", 0.8333, 0.6667, 0.3791], ["Ga", 0.8333, 0.1667, 0.3791], ["N", 0.1667, 0.6667, 0.3653], ["N", 0.3333, 1.0, 0.3653], ["N", 0.1667, 0.1667, 0.3653], ["N", 0.3333, 0.5, 0.3653], ["N", 0.5, 0.8333, 0.3653], ["N", 0.5, 0.3333, 0.3653], ["N", 0.6667, 0.6667, 0.3653], ["N", 0.8333, 1.0, 0.3653], ["N", 0.6667, 0.1667, 0.3653], ["N", 0.8333, 0.5, 0.3653], ["N", 0.0, 0.8333, 0.3653], ["N", 1.0, 0.3333, 0.3653], ["H", 0.3333, 1.0, 0.3435], ["H", 0.1667, 0.1667, 0.3435], ["H", 0.3333, 0.5, 0.3435], ["H", 0.5, 0.8333, 0.3435], ["H", 0.6667, 0.6667, 0.3435], ["H", 0.6667, 0.1667, 0.3435], ["H", 0.8333, 0.5, 0.3435], ["H", 0.0, 0.8333, 0.3435], ["H", 1.0, 0.3333, 0.3435], ["Ga", 0.9963, 0.495, 0.0066], ["Ga", 0.1657, 0.8396, 0.0055], ["Ga", 0.0107, 0.029, 0.9969], ["Ga", 0.1566, 0.3107, 0.9954], ["Ga", 0.3343, 0.6642, 0.0058], ["Ga", 0.3384, 0.1678, 0.0016], ["Ga", 0.4982, 0.5063, 0.9994], ["Ga", 0.6712, 0.8328, 0.0013], ["Ga", 0.4967, 0.9909, 0.9934], ["Ga", 0.6651, 0.3343, 0.0023], ["Ga", 0.8318, 0.6708, 0.9995], ["Ga", 0.8249, 0.1618, 0.9965], ["N", 0.165, 0.6679, 0.0126], ["N", 0.338, 0.9973, 0.0135], ["N", 0.1769, 0.1685, 0.0167], ["N", 0.3203, 0.4907, 0.0127], ["N", 0.5001, 0.831, 0.0138], ["N", 0.5005, 0.3396, 0.0147], ["N", 0.6661, 0.6649, 0.0151], ["N", 0.8355, 0.0042, 0.0134], ["N", 0.66, 0.1617, 0.0129], ["N", 0.8363, 0.5052, 0.0147], ["N", 0.0007, 0.8444, 0.0121], ["N", 0.9976, 0.329, 0.0123], ["Ga", 0.1668, 0.6672, 0.0574], ["Ga", 0.337, 0.0022, 0.0556], ["Ga", 0.1677, 0.1665, 0.0565], ["Ga", 0.3311, 0.4954, 0.0553], ["Ga", 0.5023, 0.8361, 0.0558], ["Ga", 0.4995, 0.3344, 0.0558], ["Ga", 0.6659, 0.6659, 0.0559], ["Ga", 0.8345, 0.0013, 0.0549], ["Ga", 0.6657, 0.1647, 0.0544], ["Ga", 0.8315, 0.5006, 0.0565], ["Ga", 0.9982, 0.8362, 0.0551], ["Ga", 0.9997, 0.3293, 0.0551], ["N", 0.0, 0.5, 0.0695], ["N", 0.1667, 0.8333, 0.0695], ["N", 0.0, 0.0, 0.0695], ["N", 0.1667, 0.3333, 0.0695], ["N", 0.3333, 0.6667, 0.0695], ["N", 0.3333, 0.1667, 0.0695], ["N", 0.5, 0.5, 0.0695], ["N", 0.6667, 0.8333, 0.0695], ["N", 0.5, 0.0, 0.0695], ["N", 0.6667, 0.3333, 0.0695], ["N", 0.8333, 0.6667, 0.0695], ["N", 0.8333, 0.1667, 0.0695], ["Ga", 0.0, 0.5, 0.1114], ["Ga", 0.1667, 0.8333, 0.1114], ["Ga", 0.0, 0.0, 0.1114], ["Ga", 0.1667, 0.3333, 0.1114], ["Ga", 0.3333, 0.6667, 0.1114], ["Ga", 0.3333, 0.1667, 0.1114], ["Ga", 0.5, 0.5, 0.1114], ["Ga", 0.6667, 0.8333, 0.1114], ["Ga", 0.5, 0.0, 0.1114], ["Ga", 0.6667, 0.3333, 0.1114], ["Ga", 0.8333, 0.6667, 0.1114], ["Ga", 0.8333, 0.1667, 0.1114], ["N", 0.1667, 0.6667, 0.1252], ["N", 0.3333, 1.0, 0.1252], ["N", 0.1667, 0.1667, 0.1252], ["N", 0.3333, 0.5, 0.1252], ["N", 0.5, 0.8333, 0.1252], ["N", 0.5, 0.3333, 0.1252], ["N", 0.6667, 0.6667, 0.1252], ["N", 0.8333, 1.0, 0.1252], ["N", 0.6667, 0.1667, 0.1252], ["N", 0.8333, 0.5, 0.1252], ["N", 0.0, 0.8333, 0.1252], ["N", 1.0, 0.3333, 0.1252], ["Ga", 0.1667, 0.6667, 0.1672], ["Ga", 0.3333, 1.0, 0.1672], ["Ga", 0.1667, 0.1667, 0.1672], ["Ga", 0.3333, 0.5, 0.1672], ["Ga", 0.5, 0.8333, 0.1672], ["Ga", 0.5, 0.3333, 0.1672], ["Ga", 0.6667, 0.6667, 0.1672], ["Ga", 0.8333, 1.0, 0.1672], ["Ga", 0.6667, 0.1667, 0.1672], ["Ga", 0.8333, 0.5, 0.1672], ["Ga", 0.0, 0.8333, 0.1672], ["Ga", 1.0, 0.3333, 0.1672], ["N", 0.0, 0.5, 0.1809], ["N", 0.1667, 0.8333, 0.1809], ["N", 0.0, 0.0, 0.1809], ["N", 0.1667, 0.3333, 0.1809], ["N", 0.3333, 0.6667, 0.1809], ["N", 0.3333, 0.1667, 0.1809], ["N", 0.5, 0.5, 0.1809], ["N", 0.6667, 0.8333, 0.1809], ["N", 0.5, 0.0, 0.1809], ["N", 0.6667, 0.3333, 0.1809], ["N", 0.8333, 0.6667, 0.1809], ["N", 0.8333, 0.1667, 0.1809], ["Ga", 0.0, 0.5, 0.2229], ["Ga", 0.1667, 0.8333, 0.2229], ["Ga", 0.0, 0.0, 0.2229], ["Ga", 0.1667, 0.3333, 0.2229], ["Ga", 0.3333, 0.6667, 0.2229], ["Ga", 0.3333, 0.1667, 0.2229], ["Ga", 0.5, 0.5, 0.2229], ["Ga", 0.6667, 0.8333, 0.2229], ["Ga", 0.5, 0.0, 0.2229], ["Ga", 0.6667, 0.3333, 0.2229], ["Ga", 0.8333, 0.6667, 0.2229], ["Ga", 0.8333, 0.1667, 0.2229], ["N", 0.1667, 0.6667, 0.2366], ["N", 0.3333, 1.0, 0.2366], ["N", 0.1667, 0.1667, 0.2366], ["N", 0.3333, 0.5, 0.2366], ["N", 0.5, 0.8333, 0.2366], ["N", 0.5, 0.3333, 0.2366], ["N", 0.6667, 0.6667, 0.2366], ["N", 0.8333, 1.0, 0.2366], ["N", 0.6667, 0.1667, 0.2366], ["N", 0.8333, 0.5, 0.2366], ["N", 0.0, 0.8333, 0.2366], ["N", 1.0, 0.3333, 0.2366], ["H", 0.3333, 1.0, 0.2585], ["H", 0.1667, 0.1667, 0.2585], ["H", 0.3333, 0.5, 0.2585], ["H", 0.5, 0.8333, 0.2585], ["H", 0.6667, 0.6667, 0.2585], ["H", 0.6667, 0.1667, 0.2585], ["H", 0.8333, 0.5, 0.2585], ["H", 0.0, 0.8333, 0.2585], ["H", 1.0, 0.3333, 0.2585], ["N", 0.0093, 0.3269, 0.7476], ["Tm", 0.0186, 0.3133, 0.8402], ["Sc", 0.4871, 0.304, 0.8802], ["Sc", 0.3367, 0.3732, 0.8344], ["O", 0.0258, 0.6514, 0.9182], ["O", 0.6652, 0.7788, 0.7929], ["O", 0.1403, 0.4271, 0.9222], ["O", 0.341, 0.9877, 0.8085], ["Tm", 0.828, 0.5132, 0.669], ["Sc", 0.035, 0.8134, 0.8931], ["O", 0.5043, 0.4891, 0.6424], ["O", 0.1742, 0.1834, 0.7469], ["O", 0.0128, 0.9516, 0.9213], ["O", 0.3181, 0.9718, 0.7461], ["Tm", 0.162, 0.1549, 0.6683], ["Sc", 0.5241, 0.8063, 0.9367], ["N", 0.3305, 0.2827, 0.9127], ["O", 0.5044, 0.5173, 0.8122], ["Tm", 0.0288, 0.1301, 0.7822], ["O", 0.1666, 0.4954, 0.6919], ["Sc", 0.498, 0.0915, 0.832], ["N", 0.9362, 0.7615, 0.8539], ["Sc", 0.7233, 0.9667, 0.8682], ["O", 0.0196, 0.9648, 0.8077], ["O", 0.6829, 0.883, 0.9093], ["O", 0.8276, 0.1629, 0.6405], ["Tm", 0.9985, 0.3375, 0.663], ["O", 0.994, 0.1754, 0.6905], ["O", 0.8462, 0.3538, 0.9204], ["O", 0.002, 0.5123, 0.641], ["O", 0.492, 0.5, 0.8749], ["O", 0.0006, 0.4811, 0.8654], ["O", 0.1556, 0.6608, 0.7479], ["Sc", 0.4971, 0.3234, 0.6684], ["O", 0.558, 0.1405, 0.8908], ["Tm", 0.3355, 0.1673, 0.7298], ["O", 0.1665, 0.3313, 0.6402], ["Sc", 0.1766, 0.8301, 0.7194], ["Sc", 0.1785, 0.6761, 0.6644], ["O", 0.483, 0.6701, 0.6918], ["Sc", 0.3227, 0.4594, 0.8994], ["O", 0.5035, 0.0012, 0.6423], ["Sc", 0.8495, 0.1549, 0.7232], ["O", 0.6609, 0.8456, 0.6411], ["Tm", 0.3049, 0.8176, 0.7837], ["O", 0.3546, 0.1659, 0.9627], ["Sc", 0.349, 0.6738, 0.7244], ["N", 0.1056, 0.7366, 0.808], ["Sc", 0.8243, 0.2712, 0.7822], ["N", 0.334, 0.827, 0.6936], ["N", 0.4803, 0.8213, 0.7504], ["O", 0.7998, 0.1624, 0.9584], ["Sc", 0.9436, 0.5921, 0.8383], ["O", 0.6931, 0.1739, 0.7451], ["O", 0.8437, 0.3405, 0.6926], ["Sc", 0.4847, 0.3613, 0.9438], ["Sc", 0.8412, 0.7969, 0.817], ["Sc", 0.0172, 0.8413, 0.6661], ["N", 0.5018, 0.1629, 0.6945], ["Sc", 0.7073, 0.6238, 0.8698], ["O", 0.3359, 0.1628, 0.642], ["Sc", 0.8136, 0.824, 0.9334], ["O", 0.8582, 0.0215, 0.7491], ["O", 0.6634, 0.6786, 0.7369], ["N", 0.8722, 0.1731, 0.8775], ["O", 0.6599, 0.2304, 0.8088], ["N", 0.0718, 0.17, 0.9649], ["Sc", 0.1304, 0.5737, 0.8998], ["Sc", 0.1904, 0.1207, 0.9356], ["Sc", 0.1756, 0.3318, 0.7243], ["N", 0.7257, 0.4573, 0.8553], ["O", 0.0264, 0.6629, 0.693], ["Sc", 0.1532, 0.9107, 0.8306], ["O", 0.6525, 0.4619, 0.6968], ["Tm", 0.9544, 0.2331, 0.9233], ["O", 0.8113, 0.7026, 0.6693], ["O", 0.3143, 0.5011, 0.7482], ["N", 0.844, 0.4688, 0.7488], ["Sc", 0.8241, 0.0002, 0.6625], ["O", 0.6654, 0.3571, 0.9642], ["N", 0.4279, 0.2453, 0.8394], ["O", 0.3382, 0.6704, 0.6411], ["O", 0.7018, 0.7882, 0.8488], ["O", 0.4728, 0.5171, 0.9612], ["N", 0.9868, 0.9864, 0.6435], ["Tm", 0.3427, 0.4958, 0.6652], ["Tm", 0.635, 0.1836, 0.9368], ["Sc", 0.6619, 0.1703, 0.6674], ["N", 0.5334, 0.9177, 0.8484], ["Sc", 0.6508, 0.6401, 0.6962], ["O", 0.8431, 0.6802, 0.9614], ["Sc", 0.5225, 0.7401, 0.824], ["O", 0.8097, 0.6067, 0.8021], ["N", 0.2245, 0.8951, 0.8741], ["Sc", 0.1747, 0.4779, 0.7836], ["Tm", 0.513, 0.0026, 0.7258], ["O", 0.2135, 0.3999, 0.8648], ["N", 0.1675, 0.8297, 0.6423], ["Tm", 0.6216, 0.3999, 0.8139], ["O", 0.3389, 0.6541, 0.8026], ["Sc", 0.6654, 0.3428, 0.7306], ["Sc", 0.8211, 0.5314, 0.9314], ["Tm", 0.5053, 0.5327, 0.7667], ["Sc", 0.9979, 0.4857, 0.7246], ["N", 0.6764, 0.004, 0.692], ["Sc", 0.678, 0.8518, 0.7547], ["N", 0.1711, 0.9837, 0.6938], ["O", 0.881, 0.1629, 0.8068], ["Tm", 0.7778, 0.3125, 0.8773], ["O", 0.6733, 0.8162, 0.9632], ["N", 0.67, 0.3358, 0.6438], ["O", 0.9768, 0.4503, 0.8036], ["N", 0.4888, 0.9575, 0.9539], ["N", 0.1761, 0.328, 0.8063], ["O", 0.7964, 0.6772, 0.9081], ["Sc", 0.5104, 0.8403, 0.6674], ["O", 0.5132, 0.3466, 0.7552], ["Sc", 0.9647, 0.6079, 0.7793], ["Sc", 0.3374, 0.9988, 0.6667], ["Tm", 0.4099, 0.9064, 0.887], ["O", 0.355, 0.6959, 0.9071], ["O", 0.6284, 0.3891, 0.9143], ["N", 0.3297, 0.327, 0.6938]]}, "definitions": "The barrier for holes is the channel's valence edge less the insulator's, and that for electrons is the insulator's conduction edge less the channel's. By our own rule, the glass's valence edge passes over one filled level for every 20 anions, which in oxides usually puts it 0.2 to 0.7 eV under the highest, and with nitrogen can put it further. Its conduction edge passes over up to as many empty levels that are spread over fewer than ten atoms.", "run_times": ["r²SCAN and HSE06 on the channel's crystal in our DFT code (4 atoms): 11 s on 16 vCPUs (Intel Xeon).", "melt, quench and vibrations of the glass with PET-MAD, 6 runs (106 atoms): 1,548 to 1,839 s each on 4 vCPUs (AMD EPYC).", "r²SCAN relaxation of the glass in our DFT code, 6 runs (106 atoms): 360 to 896 s each on 16 vCPUs (Intel Xeon).", "levels of the glass in our DFT code, once with HSE06 and twice with dielectric-dependent PBE0, 6 runs (106 atoms): 479 to 901 s each on 16 vCPUs (Intel Xeon).", "melt and quench of the insulator on the channel with PET-MAD, 10 runs (291 atoms): 1,025 to 1,827 s each on 16 vCPUs (AMD EPYC).", "r²SCAN relaxation of the stack in our DFT code, 10 runs (381 atoms): 615 to 1,310 s each on 16 vCPUs (Intel Xeon)."]}